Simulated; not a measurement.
{"material": "amorphous ZrO₂", "defect": "Se in place of Zr", "method": "These results are calculated by density functional theory, in the hybrid HSE06 unless a key names another functional. The film is modelled by 6 periodic cells, with no surface, which were chosen from 12 for a low energy and a wide gap. First the learned potential PET-MAD-S 1.6 quenched them from the melt at about 70 K/ps, with springs to keep hot anions from pairing. r²SCAN then aged each by keeping whichever of over 100 local disturbances lowered it, and r²SCAN+rVV10 relaxed it to zero stress. Plain r²SCAN then relaxed its atoms once more. Each site is a random Zr atom of a cell. The film only relaxes about the defect, and isn't melted or annealed with it, so an impurity that was there during growth may be bonded otherwise. Our plane-wave PAW DFT code relaxed each charge at fixed volume and spin, first in r²SCAN (500 eV) from distorted starts and from the neighbouring charges' structures, and then in HSE06 (450 eV) from the best of those, at Γ. Spin–orbit coupling and zero-point motion are left out. Charged cells have Kumagai and Oba's correction, and vertical levels that of Gake et al., both in our own code, with the film's dielectric constants from perturbation theory in r²SCAN, at Γ in one to three of its cells.", "known_error": "In our tests, mostly on vacancies, H and main-group guests in oxides and nitrides, a site's thermodynamic level in HSE06 moved by 0.05 eV in VASP at the same structures (root mean square), by 0.2 in a cell four times as large, and by 0.2 with 60% more starts, which moved a mean of six sites by 0.1. Most hardly moved, and a few by 1 eV or more. Those starts moved HSE06's vertical levels by 0.4 eV, and formation energies in both HSE06 and r²SCAN by 0.2, apart from two sites in Si₃N₄. Where we compared them, HSE06's gaps of such cells lay from about 1.5 eV under measured ones (SiO₂ and AlN) to about 1 over (Nb₂O₅), so whether a level near an edge is in a real film's gap isn't settled.", "check_against_measurements": "In HSE06, eleven vertical levels in amorphous oxides were 0.9 eV from measured absorption, photoemission and detrapping energies (root mean square), which misses our bar of 0.6, though an absorption also has the attraction that these leave out. The error in a change was 1.2 eV, against 2.1 for predicting none. HSE06's thermodynamic levels in two silicate glasses failed against redox potentials in melts: under 80% of pairs were in order, and changes were worse than predicting none. A melt compensates each charge and these cells don't, and the errors follow the defect's charge, by about 1 eV for each unit.", "definitions": "A level is the Fermi level at which two relaxed charges are equal in energy, whatever barrier lies between them. A vertical level keeps the atoms of its first charge, and has no attraction between electron and hole. Each method's edges are its own highest filled and lowest empty levels of the same cell with nothing added. They can be tail states, and they and the film's own traps can lie on the miscoordinated atoms that a fast quench leaves. U is the level at which a charge gains an electron less that at which it loses one. It is given only at sites where every carrier is on or beside the defect, and the spin on the Se changes in both steps with no bond between anions made or broken, so its mean needn't be the difference of the mean levels. A carrier counts as spread if under about half of it lies in a sphere of 15 atoms' volume. So small a cell can't hold a shallow, hydrogen-like state. A state with no unpaired electron is spin-restricted. Each method has its own state of each charge, which is the lowest that it found, except that one with a spread carrier has to be 0.7 eV lower to count, and one with a carrier trapped elsewhere 0.5 eV. Charges that weren't tried can be lower, as the film itself can trap further carriers. A bond is any contact within 0.45 Å of the covalent radii's sum that no third atom bridges at over 80°. Formation energies have the Fermi level at the method's own valence edge, and exchange atoms with trigonal Se and ω-Zr. They leave out what the glass itself gained, where undoing the defect shows a gain. If the Se held all the change, its formal valence would be the charge plus 4. An atom's spin or share is that in its Voronoi cell.", "charges_tried": ["+2", "+1", "0", "−1"], "site": "3 of 6", "place_angstrom": [1.01, 1.56, 10.16], "bonds_of_the_Zr_that_was_there_in_r2scan": "O at 2.05, O at 2.06, O at 2.12, O at 2.13, O at 2.14, O at 2.14 Å", "the_host_cells_atoms_by_number_of_bonds_in_r2scan": {"O": {"2": 2, "3": 44, "4": 26}, "Zr": {"5": 1, "6": 14, "7": 17, "8": 4}}, "structure_before_relaxing_made_from_the_r2scan_host": {"lattice_angstrom": [[10.934, -0.122, 0.162], [-0.114, 11.28, 0.072], [0.161, 0.07, 10.862]], "positions_angstrom": {"O1": [3.13, 9.31, 3.2], "O2": [2.6, 5.38, 9.8], "O3": [5.47, 4.79, 5.38], "O4": [10.8, 6.61, 10.31], "O5": [4.55, 7.03, 3.26], "O6": [2.62, 10.76, 8.12], "O7": [4.6, 0.75, 9.43], "O8": [3.43, 4.46, 2.07], "O9": [6.38, 7.21, 7.99], "O10": [10.29, 1.44, 11.53], "O11": [7.09, 6.42, 3.68], "O12": [6.81, 1.28, 4.74], "O13": [9.45, -0.11, 6.65], "O14": [0.7, 9.49, 3.93], "O15": [7.52, 9.7, 7.96], "O16": [8.4, 7.69, 9.93], "O17": [2.09, 2.19, 8.44], "O18": [2.09, 0.56, 2.9], "O19": [9.95, 2.79, 7.47], "O20": [8.09, 10.7, 4.19], "O21": [4.83, 9.09, 8.9], "O22": [7.8, 10.85, 10.19], "O23": [1.36, 7.56, 6.01], "O24": [4.35, 2.72, 0.36], "O25": [3.5, 4.63, 7.32], "O26": [9.49, 7.07, 3.08], "O27": [10.01, 9.75, 10.71], "O28": [7.24, 2.45, 10.12], "O29": [2.85, 8.97, 0.73], "O30": [9.56, 6.37, 6.43], "O31": [8.59, 5.69, 1.14], "O32": [11.3, 3.45, 9.98], "O33": [6.01, 9.33, 2.89], "O34": [0.92, 5.54, 1.14], "O35": [10.4, 11.09, 2.65], "O36": [4.42, 11.37, 4.52], "O37": [10.81, 5.21, 4.39], "O38": [1.76, 3.09, 3.58], "O39": [4.76, 0.81, 1.92], "O40": [8.69, 3.93, 5.16], "O41": [4.44, 7.04, 6.27], "O42": [0.84, 10.7, 6.16], "O43": [-0.87, 3.77, 2.12], "O44": [10.79, 1.36, 4.8], "O45": [3.03, 5.32, 4.55], "O46": [4.48, 3.01, 3.83], "O47": [6.97, 3.86, 3.37], "O48": [7.43, 1.69, 7.17], "O49": [7.08, 4.29, 7.31], "O50": [3.61, 6.7, 0.73], "O51": [1.58, 7.08, 3.39], "O52": [0.49, 8.33, 1.2], "O53": [8.52, -2.15, 1.88], "O54": [2.6, 1.38, 5.91], "O55": [9.32, 8.7, 5.12], "O56": [7.27, 0.68, 1.59], "O57": [3.28, 9.25, 5.98], "O58": [-0.09, 0.63, 8.6], "O59": [2.0, -0.06, 10.96], "O60": [5.85, 5.12, 1.22], "O61": [8.75, 4.98, 9.45], "O62": [4.89, 2.57, 6.55], "O63": [2.16, 8.43, 9.18], "O64": [5.61, 5.13, 9.49], "O65": [1.75, 2.48, 11.95], "O66": [5.15, 10.12, 0.27], "O67": [11.18, 5.35, 8.0], "O68": [6.61, 9.12, 5.47], "O69": [5.36, 10.92, 7.0], "O70": [6.27, 7.72, 11.27], "O71": [10.48, 8.63, 8.12], "O72": [1.26, 3.57, 6.27], "Zr73": [6.75, 3.14, 5.47], "Zr74": [9.7, 6.71, 8.46], "Zr75": [10.09, 10.6, 4.74], "Zr76": [8.11, 3.04, 8.47], "Zr77": [9.52, 7.8, 0.93], "Zr78": [0.22, 1.96, 2.57], "Zr79": [1.61, 5.07, 3.0], "Zr80": [6.15, 0.06, 3.25], "Zr81": [8.96, -0.27, 1.03], "Zr82": [0.53, 1.47, 6.7], "Zr83": [10.26, 4.59, 0.39], "Zr84": [1.49, 9.95, 1.99], "Zr85": [1.77, 4.26, 8.33], "Zr86": [3.31, 3.48, 5.48], "Zr87": [4.24, 4.82, 10.97], "Zr88": [5.41, 5.53, 7.36], "Zr89": [6.99, 5.89, -0.26], "Zr90": [7.69, 8.39, 3.82], "Zr91": [8.64, 5.02, 3.35], "Zr92": [4.13, 0.97, 7.46], "Zr93": [3.44, 10.21, 9.93], "Zr94": [5.26, 5.06, 3.3], "Zr95": [5.36, 8.72, 6.94], "Zr96": [4.59, 8.38, 1.72], "Zr97": [3.38, 2.28, 2.22], "Zr98": [1.96, 7.23, 10.82], "Zr99": [10.34, 4.45, 6.24], "Zr100": [7.32, 11.15, 6.26], "Zr101": [2.62, 10.86, 4.73], "Zr102": [10.79, 7.36, 4.73], "Zr103": [9.37, 10.25, 8.75], "Zr104": [3.12, 7.51, 4.69], "Zr105": [1.57, 9.12, 7.35], "Zr106": [6.62, 9.15, 9.83], "Zr107": [5.93, 1.19, 10.98], "Se108": [1.01, 1.56, 10.16]}}, "gap_in_hse06_ev": 5.15, "gap_in_r2scan_ev": 3.99, "levels": [{"charges": "+2/+1", "above_valence_edge_in_hse06_ev": 2.05, "below_conduction_edge_in_hse06_ev": 3.09, "above_valence_edge_in_r2scan_ev": 1.08}, {"charges": "+1/0", "above_valence_edge_in_hse06_ev": 0.81, "below_conduction_edge_in_hse06_ev": 4.33, "above_valence_edge_in_r2scan_ev": 0.29}, {"charges": "0/−1", "above_valence_edge_in_hse06_ev": 3.91, "below_conduction_edge_in_hse06_ev": 1.24, "above_valence_edge_in_r2scan_ev": 2.99}, {"charges": "+2/0", "above_valence_edge_in_hse06_ev": 1.43, "below_conduction_edge_in_hse06_ev": 3.71, "above_valence_edge_in_r2scan_ev": 0.68}], "vertical_levels": [{"from_charge": "+2", "to_charge": "+1", "above_valence_edge_in_hse06_ev": 3.97, "below_conduction_edge_in_hse06_ev": 1.18}, {"from_charge": "+1", "to_charge": "+2", "above_valence_edge_in_hse06_ev": 0.06, "below_conduction_edge_in_hse06_ev": 5.09}, {"from_charge": "+1", "to_charge": "0", "above_valence_edge_in_hse06_ev": 2.07, "below_conduction_edge_in_hse06_ev": 3.07}, {"from_charge": "0", "to_charge": "+1", "above_valence_edge_in_hse06_ev": -0.07, "below_conduction_edge_in_hse06_ev": 5.22, "notes_on_hse06": ["Here it lies within the valence band."]}, {"from_charge": "−1", "to_charge": "0", "above_valence_edge_in_hse06_ev": 1.22, "below_conduction_edge_in_hse06_ev": 3.92}], "u_by_charge_in_hse06_ev": {"+1": -1.24, "0": 3.09}, "states_in_hse06": [{"charge": "+2", "unpaired_electrons": 0, "lowest_of_the_charges_tried_at_fermi_levels": "below 1.43 eV", "formation_energy_in_r2scan_ev": 8.19, "correction_included_in_hse06_ev": 0.1, "bonds_of_the_added_Se": "O at 1.77, O at 1.77, O at 1.78, O at 1.84, O at 1.87, O at 1.89 Å", "unpaired_electrons_tried_in_either_method": [0], "starts": {"HSE06": 1, "r²SCAN": 11}, "largest_force_ev_per_angstrom": 0.032, "relaxed_positions_of_atoms_that_moved_over_0.15_angstrom": {"O10": [10.49, 1.25, 11.38], "O17": [2.14, 2.18, 8.96], "O29": [2.79, 9.15, 0.69], "O32": [11.14, 3.18, 9.98], "O38": [1.66, 3.08, 3.34], "O43": [-0.97, 3.66, 2.01], "O58": [0.05, 0.81, 8.77], "O59": [1.82, 0.13, 10.65], "O65": [1.68, 2.42, 11.67], "Zr92": [4.25, 0.9, 7.39]}}, {"charge": "+1", "unpaired_electrons": 1, "carriers": "on or beside the defect", "formation_energy_in_r2scan_ev": 9.27, "correction_included_in_hse06_ev": 0.0, "bonds_of_the_added_Se": "O at 1.70, O at 1.79, O at 1.80, O at 2.04, O at 2.21 Å", "atoms_with_most_spin": [{"atom": "Se108", "spin": 0.2}, {"atom": "O17", "spin": 0.18, "from_the_added_atom_angstrom": 2.5, "bonds": "Zr at 2.06, Zr at 2.26, Zr at 2.41 Å"}, {"atom": "O58", "spin": 0.15, "from_the_added_atom_angstrom": 2.2, "bonds": "Zr at 2.07, Zr at 2.12, Se at 2.21 Å"}, {"atom": "O32", "spin": 0.15, "from_the_added_atom_angstrom": 2.0, "bonds": "Zr at 2.02, Se at 2.04, Zr at 2.22 Å"}], "unpaired_electrons_tried_in_either_method": [1], "starts": {"HSE06": 1, "r²SCAN": 12}, "largest_force_ev_per_angstrom": 0.028, "relaxed_positions_of_atoms_that_moved_over_0.15_angstrom": {"O10": [10.41, 1.27, 11.35], "O17": [2.15, 2.17, 8.28], "O32": [11.31, 3.29, 10.01], "O38": [1.71, 3.09, 3.42], "O59": [1.79, 0.0, 10.84], "O65": [1.69, 2.35, 11.79], "Se108": [0.97, 1.54, 10.37]}}, {"charge": "0", "unpaired_electrons": 0, "carriers": "on or beside the defect", "lowest_of_the_charges_tried_at_fermi_levels": "above 1.43 eV and below 3.91 eV", "formation_energy_in_r2scan_ev": 9.56, "bonds_of_the_added_Se": "O at 1.71, O at 1.76, O at 1.77 Å", "unpaired_electrons_tried_in_either_method": [0, 2], "starts": {"HSE06": 1, "r²SCAN": 19}, "largest_force_ev_per_angstrom": 0.02, "relaxed_positions_of_atoms_that_moved_over_0.15_angstrom": {"O10": [10.46, 1.26, 11.3], "O13": [9.35, -0.25, 6.59], "O17": [2.23, 2.25, 8.11], "O36": [4.51, 11.28, 4.44], "O58": [-0.06, 0.5, 8.45], "O59": [1.81, -0.08, 11.0], "O65": [1.7, 2.33, 11.9], "Zr78": [0.18, 1.98, 2.76], "Zr82": [0.67, 1.47, 6.8], "Se108": [1.1, 1.46, 10.5]}}, {"charge": "−1", "unpaired_electrons": 1, "carriers": "on or beside the defect", "lowest_of_the_charges_tried_at_fermi_levels": "above 3.91 eV", "formation_energy_in_r2scan_ev": 12.55, "correction_included_in_hse06_ev": 0.13, "bonds_of_the_added_Se": "O at 1.75, O at 1.77 Å", "atoms_with_most_spin": [{"atom": "Se108", "spin": 0.6}, {"atom": "O10", "spin": 0.12, "from_the_added_atom_angstrom": 2.6, "bonds": "Zr at 1.99, Zr at 2.09 Å"}], "unpaired_electrons_tried_in_either_method": [1], "starts": {"HSE06": 1, "r²SCAN": 24}, "largest_force_ev_per_angstrom": 0.028, "relaxed_positions_of_atoms_that_moved_over_0.15_angstrom": {"O10": [10.01, 1.64, 12.0], "O13": [9.37, -0.23, 6.59], "O17": [2.2, 2.23, 8.1], "O35": [10.49, 10.96, 2.63], "O43": [-0.7, 3.94, 2.24], "O58": [-0.07, 0.53, 8.45], "Se108": [1.29, 1.48, 10.46]}}]}